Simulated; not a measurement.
{"material": "amorphous B₅₇Ge₄₃ oxide", "family": "silicate glasses and oxynitrides", "design": {"base": "B", "second": "Ge", "second_percent": 43, "third": null, "third_percent": 0, "fourth": null, "fourth_percent": 0, "nitrogen": 0}, "nominal_atomic_percent": {"B": 20.99, "Ge": 15.84, "O": 63.17}, "method": "The learned potential PET-MAD-S 1.6 cooled 6 melts of about 101 atoms (starting temperature 3600 to 4000 K) at 99 to 110 K/ps, with its pressure corrected to DFT's, to 45% of their starting temperature, and then to 300 K in a few ps. r²SCAN+rVV10 then relaxed each glass's atoms and volume at 0 K. Springs kept the hot anions from pairing. So fast a quench leaves more disorder than a real glass has, and the composition may really crystallise or unmix. VASP then calculated the cells in r²SCAN+rVV10 at one k-point, without spin. A cell counts as relaxed if no force is over 0.15 eV/Å. A learned potential proposes how the ions follow a strain or a field, and directions in which it slides are pinned. That can leave one cell's modulus a fifth too high. The moduli are Voigt's averages, an upper bound. Neighbours are counted within 1.32 times the cation's usual distance to its three nearest anions, and their means are over the cations. The mean bond length averages each kind of bond's median. The formation energy is from the elements' crystals and molecules, whose runs had their own cutoff and k-meshes, with no correction. The electrons' responses are plain r²SCAN's. The spectrum is of independent electrons on a finer mesh, with the empty bands raised by HSE06's shift. Tauc's line is fitted where α is 30,000 to 200,000 per cm, and no gap is given where it ends well below the cells' lowest transitions. The index is at 633 nm, from ε∞ in a finite field, with that spectrum's dispersion.", "check_against_measurements": {"summary": "Against measurements on dense films and bulk glasses of oxides and oxynitrides, this method's mean error, and its root-mean-square error in a change, were: density 1% low and 5% (45 cases); Young's modulus 18% low and 21% (29 cases); index 1% high and 3% (34 cases); dielectric constant κ 3% low and 37% (76 cases); Tauc gap 13% low and 23% (31 cases, and 1 with no value). Over amorphous materials of all sorts, they were 1% high and 2% for 50 bond lengths, and 1% high and 13% for 53 coordination numbers. No formation energy or thermal conductivity was compared.", "properties": {"density": {"bar": "met", "least_change_taken_as_resolved": "12%"}, "Young's modulus": {"bar": "missed, with an error in a change of 21% (23% among films), against a bar of 11% and 64% for predicting no change", "least_change_taken_as_resolved": "26%"}, "refractive index": {"bar": "missed, with an error in a change of 4.1% among films, against a bar of 3.5% and 19% for predicting no change", "least_change_taken_as_resolved": "7%"}, "dielectric constant κ": {"bar": "missed, with an error in a change of 37% (45% among films), against a bar of 15% and 90% for predicting no change", "least_change_taken_as_resolved": "57%"}, "Tauc gap": {"bar": "missed, with an error in a change of 23%, against a bar of 9% and 39% for predicting no change", "least_change_taken_as_resolved": "26%"}, "mean bond length": {"bar": "missed, with an error in a change of 2.7% among films, against a bar of 2% and 22% for predicting no change", "least_change_taken_as_resolved": "4%"}, "mean coordination number": {"bar": "missed, with an error in a change of 13% (15% among films), against a bar of 10% and 69% for predicting no change", "least_change_taken_as_resolved": "17%"}}}, "density_g_per_cm3": {"mean": 2.858, "standard_error": 0.055, "cells": 6}, "youngs_modulus_gpa": {"mean": 34.34, "standard_error": 3.103, "cells": 6}, "refractive_index": {"mean": 1.549, "standard_error": 0.016, "cells": 4}, "static_dielectric_constant": {"mean": 4.542, "standard_error": 0.207, "cells": 4}, "tauc_gap_ev": {"mean": 5.738, "standard_error": 0.166, "cells": 4}, "mean_coordination": {"mean": 3.455, "standard_error": 0.019, "cells": 6}, "mean_bond_length_angstrom": {"mean": 1.56, "standard_error": 0.002, "cells": 6}, "formation_energy_ev_per_atom": {"mean": -2.122, "standard_error": 0.008, "cells": 6}, "reuss_lower_bound_on_youngs_modulus_gpa": 26.592, "neighbours": {"B": {"O": {"number": 3.031, "median_distance_angstrom": 1.371}}, "Ge": {"O": {"number": 4.021, "median_distance_angstrom": 1.749}}, "O": {"B": {"number": 1.01, "median_distance_angstrom": 1.371}, "Ge": {"number": 1.005, "median_distance_angstrom": 1.749}}}, "spectrum": {"note": "Near and below the gap it includes the defect states that so fast a quench leaves.", "photon_energy_ev": [4.7, 5.2, 5.7, 6.2, 6.7, 7.2, 7.7, 8.2, 8.7], "epsilon_2": [0.0, 0.005, 0.015, 0.084, 0.248, 0.545, 0.825, 1.013, 1.064]}, "notes_on_the_results": {"remarks": ["HSE06's highest filled and lowest empty levels at Γ, which may be a defect's, lie 6.13, 5.11, 5.72, 5.01 eV apart in the cells. It puts the six levels on each side of the gap 1.37 eV further apart, on average, than r²SCAN does.", "Tauc's line is fitted to the cells' mean r²SCAN spectrum of independent electrons, raised by that much, where α is 30,000 to 200,000 cm⁻¹. α first reaches 10,000 cm⁻¹ at 6.05 eV and 100,000 cm⁻¹ at 7.15 eV.", "The cells' own indices are 1.501, 1.570, 1.559, 1.565, and those cells' mean density is 2.836 g/cm³."]}, "run_times": ["melt and quench on the learned potential PET-MAD-S 1.6 (with VASP's single points, to correct its pressure), 6 runs (98 to 103 atoms): 5,451 to 23,167 s each on 4 vCPUs (AMD EPYC).", "r²SCAN+rVV10 relaxation in VASP, 6 runs (98 to 103 atoms): 316 to 10,839 s each on 16 vCPUs (AMD EPYC, Intel Xeon).", "r²SCAN response to a field in VASP, 4 runs (98 to 103 atoms): 1,157 to 2,256 s each on 16 vCPUs (AMD EPYC, Intel Xeon).", "r²SCAN+rVV10 force constants in VASP, 4 runs (98 to 103 atoms): 1,189 to 1,514 s each on 16 vCPUs (AMD EPYC, Intel Xeon).", "r²SCAN+rVV10 elastic constants in VASP, 6 runs (98 to 103 atoms): 1,864 to 4,694 s each on 16 vCPUs (AMD EPYC, Intel Xeon).", "HSE06 levels in VASP, 4 runs (98 to 103 atoms): 196 to 295 s each on 16 vCPUs (AMD EPYC).", "r²SCAN optical spectrum in VASP, 4 runs (98 to 103 atoms): 435 to 1,428 s each on 16 vCPUs (AMD EPYC, Intel Xeon).", "r²SCAN response to a field in VASP (again, by damped steps, as the Born charges had missed their sum rule), 2 runs (98 to 103 atoms): 1,356 to 3,359 s each on 16 vCPUs (AMD EPYC)."]}